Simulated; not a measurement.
{"formula": "CoZrF6", "space_group": "R-3", "property": "electric field gradients and quadrupole couplings", "method": {"name": "r²SCAN+U (U = 2.3 eV on Co)", "program": "dft", "known_error": "In our tests on 74 crystals, none a known magnet or with a U, 83 quadrupole couplings lay typically 10% from the measured ones, but small ones can be far off, and in four salts with nearly degenerate d orbitals Fe's Mössbauer splittings were mostly 1.6 to 3 times too large."}, "notes": ["The gradients are for atoms at rest. Vzz is the tensor's principal value of largest size. A coupling is the size of eQVzz/h, for the isotope's tabulated quadrupole moment Q (Stone, IAEA, INDC(NDS)-0833, 2021).", "The gradients are those of the magnetic state, whose order, uneven filling of the orbitals or slight distortion can give a site a gradient or an asymmetry that the structure's symmetry forbids. Where it makes a site's atoms differ, the largest is given. An NQR line leaves out the hyperfine field of that order, which would split it.", "The remaining notes are on the crystal's structure and ground state.", "In our tests on five chlorides and bromides, the gap in r²SCAN with a U was up to 1.5 eV too narrow. We have tested no fluoride, whose gap may be several eV too narrow.", "r²SCAN+U can choose the wrong magnetic order, or give one to a crystal that really has none."], "caution": "The crystal's structure or ground state is in some doubt; see the notes after the results.", "values": {"sites": {"Co": {"Vzz_1e21_V_per_m2": 9.21, "asymmetry": 0.0, "Vzz_axis": "along c", "isotope": "59Co", "quadrupole_coupling_size_MHz": 93.5, "highest_NQR_line_MHz": 20.0}, "Zr": {"Vzz_1e21_V_per_m2": -0.27, "asymmetry": 0.0, "isotope": "91Zr", "quadrupole_coupling_size_MHz": 1.17, "highest_NQR_line_MHz": 0.35}, "F": {"Vzz_1e21_V_per_m2": 6.81, "asymmetry": 0.04}}}, "structure": {"cell": {"a": 5.481, "c": 13.911}, "sites": [["Co", "3a", 0, 0, 0], ["Zr", "3b", 0, 0, 0.5], ["F", "18f", -0.0028, 0.4074, 0.7498]], "relaxed_in": "r²SCAN+U (U = 2.3 eV on Co)", "starting_structure": "a measured one from the Crystallography Open Database"}, "ground_state": {"method": "r²SCAN+U", "program": "dft", "energy_above_hull_meV_per_atom": 21, "magnetic_order": "antiferromagnetic"}, "notes_on_the_results": {"notes": ["By Löwdin's projections, Co's d orbitals hold 7.16 electrons, and dxy + dx²−y² − (dxz + dyz)/2 − dz² is +0.34, with z along the axis of Vzz. These counts move charge from anions to cations, so they compare only between sites with like neighbours, and to about 0.03 electron. A positive imbalance makes Vzz more positive, but uneven p orbitals, which aren't counted, often outweigh it.", "The remaining notes are on the crystal's structure and ground state.", "The electrons with a U may settle in several states, and this is the lowest that a search found in this cell."]}, "run_times": {"this_property": ["r²SCAN+U single point with electric field gradients (16 atoms, 196 k-points, spin-polarised): 13 s on 16 vCPUs (AMD EPYC).", "r²SCAN+U single point (16 atoms, 196 k-points, spin-polarised): 11 s on 16 vCPUs (AMD EPYC).", "Together these used 6.4 vCPU-minutes."]}}